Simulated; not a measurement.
{"material": "amorphous Al₀.₉Hf₀.₁O₁.₅₅ on Si₃Ge", "family": "amorphous insulators on silicon, germanium and other cubic channels", "design": {"channel": "Si3Ge", "host": "Al", "guest": "Hf", "share": 0.1, "nitrogen": 0}, "what": "one cell of amorphous Al₀.₉Hf₀.₁O₁.₅₅", "formula": "Al42Hf5O73", "method": "Quenched from the melt with the learned potential PET-MAD, which also gave the vibrations, and relaxed with its cell in r²SCAN (our DFT code). The gap with vibrations is from one snapshot, so its difference from the gap at rest is noisy. A gap is at Γ. It passes over one filled level for every 20 anions, and up to as many empty ones that are spread over fewer than ten atoms. Our DFT code is version 0.2.0, and VASP is version 6.6.1, in our patched build r10. PET-MAD gives forces in two ways, as the gradient of its energy and by a quicker direct prediction, which needn't agree with it. This cell was quenched with the gradient, and the glasses in the method's own check against measurements with the direct forces. The optical permittivity is from r²SCAN in VASP.", "check_against_measurements": {"summary": "This method failed its check, against internal photoemission from one group on 12 channels and photoemission from seven groups on silicon. Between channels, a change in the insulator's conduction edge over the channel's valence edge was 0.68 eV off (root mean square), where 0.5 was allowed and predicting no change gives 0.70. A change of insulator was 0.69 eV off for electrons, against 0.64, and 0.87 for holes, against 0.92. Without silica, both were about twice as far off as predicting no change. Against internal photoemission, the conduction edges of insulators other than silica lay 0.5 eV too low on silicon, on average, and 0.5 eV too high on germanium. Barriers for holes were 0.7 eV too high on average, and Al₂O₃'s and HfO₂'s on silicon 0.9 to 2.3 eV too high. Nine of the alloy channels weren't compared, SiGe among them. The channel's gap, which the barrier for electrons subtracts, is unchecked, as are the density, the permittivity and the bonds.", "properties": {}}, "caveats": ["By our own rule, a cell is partly crystallised if its cations' strongest Bragg peak is over half a perfect crystal's. Glassy ones have 0.15 to 0.4 of it, and some lie between.", "The hybrid's gaps of these glasses can miss those of real films by about 2 eV either way. Silica's is 9.9 eV against a measured 8.9 (Afanas'ev and Stesmans, 2000)."], "quench_ps": 13.8, "partly_crystallised": false, "density_g_cm3": 3.778, "optical_permittivity_zz": 2.839, "gap_ev": {"r2scan": 4.468, "hse06": 5.548, "dielectric_dependent_pbe0": 7.306, "dielectric_dependent_pbe0_with_vibrations": 7.082}, "cations": {"Al": {"anions_around": 4.643, "median_bond_angstrom": 1.814}, "Hf": {"anions_around": 6.0, "median_bond_angstrom": 2.095}}, "largest_force_left_ev_angstrom": 0.03, "structure_from_learned_potential": {"lattice_angstrom": [[11.252, 0.0, 0.0], [0.0, 11.252, 0.0], [0.0, 0.0, 11.252]], "sites_fractional": [["O", 0.6836, 0.7513, 0.5602], ["O", 0.6959, 0.6249, 0.3364], ["O", 0.7918, 0.0239, 0.7231], ["O", 0.537, 0.7798, 0.9296], ["O", 0.7292, 0.7369, 0.088], ["O", 0.884, 0.6071, 0.2112], ["O", 0.2987, 0.7966, 0.1056], ["Al", 0.0961, 0.1277, 0.059], ["O", 0.4011, 0.5768, 0.9779], ["O", 0.6576, 0.2975, 0.9969], ["O", 0.6339, 0.5178, 0.5584], ["O", 0.6777, 0.9987, 0.3272], ["O", 0.8429, 0.4006, 0.5884], ["O", 0.4602, 0.846, 0.692], ["Al", 0.201, 0.9212, 0.52], ["O", 0.8703, 0.612, 0.6805], ["Al", 0.6645, 0.8752, 0.4506], ["Al", 0.8429, 0.6832, 0.3471], ["Hf", 0.8571, 0.2479, 0.4932], ["Hf", 0.3337, 0.9791, 0.0588], ["O", 0.2178, 0.4571, 0.8711], ["Al", 0.8347, 0.9822, 0.3444], ["Al", 0.5106, 0.2471, 0.0089], ["Al", 0.7054, 0.3512, 0.1392], ["Al", 0.875, 0.034, 0.8686], ["Hf", 0.2411, 0.2843, 0.9243], ["Al", 0.0067, 0.3507, 0.1062], ["O", 0.9762, 0.4124, 0.8121], ["O", 0.9566, 0.1936, 0.6527], ["Al", 0.1031, 0.1819, 0.5853], ["Al", 0.3135, 0.68, 0.4714], ["Al", 0.8604, 0.5232, 0.8103], ["O", 0.2408, 0.3429, 0.3436], ["O", 0.0427, 0.2761, 0.4659], ["Hf", 0.2197, 0.4176, 0.5412], ["Hf", 0.5486, 0.0932, 0.2421], ["Al", 0.9324, 0.001, 0.6295], ["O", 0.3287, 0.4819, 0.6656], ["O", 0.4508, 0.9364, 0.2041], ["O", 0.5484, 0.7921, 0.3891], ["Al", 0.7322, 0.2794, 0.8652], ["O", 0.4492, 0.6122, 0.5046], ["Al", 0.9368, 0.5212, 0.57], ["O", 0.0353, 0.2112, 0.1847], ["O", 0.3246, 0.745, 0.331], ["Al", 0.6897, 0.3904, 0.6331], ["O", 0.0667, 0.4912, 0.057], ["O", 0.4164, 0.2681, 0.8788], ["O", 0.1751, 0.01, 0.1428], ["Al", 0.4568, 0.7895, 0.262], ["Al", 0.9894, 0.2557, 0.8007], ["O", 0.0079, 0.0048, 0.7825], ["Al", 0.1565, 0.0473, 0.7986], ["Al", 0.2019, 0.775, 0.2359], ["O", 0.0871, 0.0264, 0.5564], ["O", 0.2225, 0.5576, 0.4299], ["O", 0.2457, 0.9641, 0.7047], ["O", 0.0091, 0.7916, 0.0912], ["Al", 0.9243, 0.917, 0.0782], ["O", 0.2548, 0.2325, 0.5505], ["O", 0.9793, 0.0411, 0.0028], ["Al", 0.6636, 0.0955, 0.6615], ["Al", 0.1007, 0.2671, 0.3195], ["O", 0.1686, 0.1219, 0.3497], ["O", 0.4108, 0.191, 0.3124], ["O", 0.4759, 0.1059, 0.0657], ["O", 0.7386, 0.4203, 0.7939], ["Al", 0.3053, 0.1473, 0.4243], ["Al", 0.3452, 0.5532, 0.8217], ["O", 0.9415, 0.9829, 0.2323], ["O", 0.652, 0.2242, 0.212], ["O", 0.506, 0.6687, 0.1758], ["O", 0.8573, 0.3872, 0.1325], ["O", 0.4565, 0.3517, 0.1079], ["Al", 0.3419, 0.323, 0.215], ["O", 0.9205, 0.5721, 0.4246], ["O", 0.1451, 0.8782, 0.3543], ["Al", 0.6969, 0.8033, 0.9553], ["O", 0.7996, 0.9259, 0.9682], ["Al", 0.4935, 0.2386, 0.7452], ["O", 0.1254, 0.6422, 0.2183], ["O", 0.2486, 0.2608, 0.0985], ["Al", 0.6032, 0.647, 0.4665], ["O", 0.0788, 0.4752, 0.6097], ["O", 0.6997, 0.2308, 0.5826], ["O", 0.813, 0.8313, 0.3803], ["Al", 0.4559, 0.9766, 0.5979], ["O", 0.493, 0.6032, 0.7565], ["Al", 0.0679, 0.5037, 0.9023], ["O", 0.8248, 0.3444, 0.3537], ["O", 0.1463, 0.2083, 0.7601], ["Al", 0.1908, 0.5115, 0.279], ["O", 0.3425, 0.8924, 0.909], ["Al", 0.3775, 0.7395, 0.9705], ["O", 0.8612, 0.1969, 0.8729], ["O", 0.3297, 0.488, 0.2083], ["O", 0.3419, 0.0022, 0.4858], ["O", 0.6302, 0.1834, 0.7997], ["O", 0.9119, 0.8485, 0.6133], ["O", 0.9456, 0.6076, 0.9169], ["O", 0.4757, 0.1121, 0.6653], ["Al", 0.8044, 0.7558, 0.6642], ["Al", 0.5553, 0.7456, 0.7734], ["Al", 0.4592, 0.5188, 0.1164], ["Al", 0.8986, 0.4638, 0.2892], ["O", 0.7133, 0.7588, 0.798], ["Al", 0.3088, 0.8288, 0.7447], ["O", 0.0515, 0.4182, 0.2662], ["O", 0.2175, 0.0926, 0.9403], ["Al", 0.4865, 0.5135, 0.6268], ["O", 0.0596, 0.2689, 0.9681], ["O", 0.61, 0.9821, 0.5544], ["O", 0.53, 0.3674, 0.6725], ["Al", 0.6629, 0.6347, 0.1801], ["Al", 0.0001, 0.6373, 0.1039], ["O", 0.2861, 0.6989, 0.8303], ["O", 0.2558, 0.7815, 0.5768], ["Al", 0.0957, 0.0044, 0.2782], ["O", 0.8692, 0.0637, 0.472], ["O", 0.6274, 0.4889, 0.1397]]}, "structure_after_r2scan": {"lattice_angstrom": [[11.308, -0.021, -0.379], [-0.021, 11.311, -0.121], [-0.379, -0.121, 10.988]], "sites_fractional": [["O", 0.6866, 0.7513, 0.5569], ["O", 0.6966, 0.6238, 0.3335], ["O", 0.7916, 0.0285, 0.7186], ["O", 0.5412, 0.7812, 0.9307], ["O", 0.7269, 0.7298, 0.0932], ["O", 0.8946, 0.611, 0.2085], ["O", 0.3017, 0.7938, 0.1047], ["Al", 0.1068, 0.1328, 0.0651], ["O", 0.4043, 0.5749, 0.9747], ["O", 0.662, 0.2986, 0.0024], ["O", 0.6303, 0.5158, 0.5534], ["O", 0.6791, 0.9983, 0.3135], ["O", 0.8385, 0.4037, 0.5791], ["O", 0.4619, 0.8491, 0.6909], ["Al", 0.1949, 0.9219, 0.5273], ["O", 0.8719, 0.614, 0.6879], ["Al", 0.6664, 0.8705, 0.4436], ["Al", 0.8427, 0.6835, 0.3425], ["Hf", 0.852, 0.2531, 0.4823], ["Hf", 0.3284, 0.976, 0.0601], ["O", 0.2278, 0.4496, 0.8733], ["Al", 0.8339, 0.979, 0.339], ["Al", 0.5223, 0.2406, 0.0273], ["Al", 0.7121, 0.3523, 0.1598], ["Al", 0.8788, 0.0387, 0.8693], ["Hf", 0.2639, 0.2839, 0.9445], ["Al", 0.0039, 0.3478, 0.099], ["O", 0.979, 0.4137, 0.8134], ["O", 0.9529, 0.2013, 0.648], ["Al", 0.1005, 0.185, 0.5882], ["Al", 0.3096, 0.6829, 0.47], ["Al", 0.8666, 0.5244, 0.8172], ["O", 0.2389, 0.3464, 0.3502], ["O", 0.0374, 0.2806, 0.4636], ["Hf", 0.2107, 0.4187, 0.5413], ["Hf", 0.5386, 0.0915, 0.2523], ["Al", 0.9289, 0.005, 0.6267], ["O", 0.3327, 0.481, 0.6633], ["O", 0.4405, 0.9403, 0.2166], ["O", 0.5467, 0.7876, 0.3799], ["Al", 0.738, 0.2853, 0.8729], ["O", 0.4483, 0.6175, 0.5027], ["Al", 0.9351, 0.524, 0.5749], ["O", 0.0259, 0.2121, 0.182], ["O", 0.3137, 0.7499, 0.3297], ["Al", 0.6882, 0.3892, 0.6289], ["O", 0.0791, 0.4798, 0.0617], ["O", 0.4233, 0.249, 0.8762], ["O", 0.1748, 0.0037, 0.1501], ["Al", 0.4387, 0.7873, 0.2553], ["Al", 0.9948, 0.2556, 0.8047], ["O", 0.0078, 0.0159, 0.7821], ["Al", 0.158, 0.0513, 0.7969], ["Al", 0.185, 0.7808, 0.2252], ["O", 0.0806, 0.0301, 0.5542], ["O", 0.2185, 0.5586, 0.4332], ["O", 0.239, 0.9615, 0.7045], ["O", 0.03, 0.7958, 0.1076], ["Al", 0.9387, 0.9188, 0.0792], ["O", 0.2525, 0.2352, 0.5586], ["O", 0.9883, 0.0408, 0.0041], ["Al", 0.6645, 0.1019, 0.6511], ["Al", 0.0995, 0.2683, 0.3193], ["O", 0.1671, 0.1269, 0.3547], ["O", 0.409, 0.1937, 0.3285], ["O", 0.4708, 0.0994, 0.0704], ["O", 0.7447, 0.4226, 0.7954], ["Al", 0.306, 0.1468, 0.4377], ["Al", 0.3488, 0.5513, 0.8169], ["O", 0.9408, 0.9852, 0.2332], ["O", 0.6149, 0.2352, 0.2002], ["O", 0.4955, 0.6681, 0.1697], ["O", 0.8575, 0.3942, 0.1169], ["O", 0.4209, 0.3456, 0.0818], ["Al", 0.3403, 0.317, 0.2276], ["O", 0.918, 0.5715, 0.4257], ["O", 0.1366, 0.8777, 0.3599], ["Al", 0.7007, 0.8031, 0.9602], ["O", 0.8086, 0.9217, 0.9705], ["Al", 0.4962, 0.238, 0.7413], ["O", 0.1337, 0.6359, 0.2125], ["O", 0.2395, 0.2401, 0.1206], ["Al", 0.6008, 0.6459, 0.4612], ["O", 0.0785, 0.4811, 0.6163], ["O", 0.698, 0.2327, 0.5656], ["O", 0.8122, 0.8313, 0.3765], ["Al", 0.462, 0.972, 0.5907], ["O", 0.4979, 0.603, 0.7567], ["Al", 0.0828, 0.4968, 0.9059], ["O", 0.8066, 0.35, 0.326], ["O", 0.1487, 0.2085, 0.7596], ["Al", 0.1939, 0.5076, 0.2779], ["O", 0.3462, 0.89, 0.908], ["Al", 0.3854, 0.7377, 0.9711], ["O", 0.8668, 0.2019, 0.8773], ["O", 0.3375, 0.4803, 0.2201], ["O", 0.3348, 0.9986, 0.4882], ["O", 0.6404, 0.1914, 0.7897], ["O", 0.91, 0.8511, 0.6193], ["O", 0.9616, 0.6084, 0.929], ["O", 0.484, 0.1134, 0.6498], ["Al", 0.8065, 0.7579, 0.6694], ["Al", 0.5563, 0.7457, 0.7724], ["Al", 0.4506, 0.5115, 0.1159], ["Al", 0.9025, 0.4687, 0.2832], ["O", 0.7147, 0.7594, 0.8003], ["Al", 0.3102, 0.8292, 0.7428], ["O", 0.05, 0.4186, 0.2707], ["O", 0.2224, 0.0925, 0.9454], ["Al", 0.4874, 0.5132, 0.6226], ["O", 0.0722, 0.2673, 0.9659], ["O", 0.6096, 0.9815, 0.541], ["O", 0.5306, 0.366, 0.6665], ["Al", 0.6487, 0.6332, 0.1765], ["Al", 0.0057, 0.6349, 0.1003], ["O", 0.2919, 0.6968, 0.8236], ["O", 0.2534, 0.7811, 0.5782], ["Al", 0.0958, 0.0051, 0.2842], ["O", 0.8626, 0.0678, 0.4693], ["O", 0.6137, 0.4814, 0.1466]]}, "run_times": ["r²SCAN and HSE06 on the channel's crystal in our DFT code (8 atoms): 120 s on 16 vCPUs (Intel Xeon).", "melt and quench of the insulator on the channel with PET-MAD, 10 runs (239 atoms): 522 to 1,319 s each on 16 vCPUs (AMD EPYC, Intel Xeon).", "r²SCAN relaxation of the stack in our DFT code, 10 runs (239 atoms): 131 to 323 s each on 16 vCPUs (AMD EPYC, Intel Xeon).", "melt, quench and vibrations of the glass with PET-MAD, on its energy's gradient, 6 runs (120 atoms): 5,559 to 5,728 s each on 4 vCPUs (AMD EPYC).", "r²SCAN relaxation of the glass in our DFT code, 6 runs (120 atoms): 136 to 316 s each on 16 vCPUs (AMD EPYC, Intel Xeon).", "levels of the glass in our DFT code, once with HSE06 and twice with dielectric-dependent PBE0, 6 runs (120 atoms): 265 to 451 s each on 16 vCPUs (AMD EPYC, Intel Xeon)."]}